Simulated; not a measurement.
{"formula": "Ti2O3", "space_group": "R-3c", "property": "the elastic constants, and the bulk, shear and Young's moduli, in a hybrid", "method": {"name": "small strains in a hybrid, starting from the crystal as relaxed in PBE0", "program": "dft", "run_in": "PBE0", "as_run": ["The DFT code strained the relaxed crystal in PBE0. Its stresses aren't corrected for its coarse k-mesh, since r²SCAN may not hold this insulator's state."], "in_general": "The crystal is strained slightly along each independent direction, in the hybrid that relaxed it and its own magnetic order. Each cell's atoms are relaxed on a coarse k-mesh, and r²SCAN's change of stress on a fine one corrects for that, except in a magnetic or correlated insulator, or where a strain nearly closes r²SCAN's gap. The moduli are Hill's means at 0 K. The DFT code relaxes the crystal and each strained cell's atoms, and gives the stresses. Our own scripts combine them and fit the constants."}, "notes": ["The DFT code strained the relaxed crystal in PBE0. Its stresses aren't corrected for its coarse k-mesh, since r²SCAN may not hold this insulator's state."], "structure": {"cell": {"a": 5.194, "c": 13.529}, "sites": [["Ti", "12c", 0, 0, 0.1527], ["O", "18e", 0.3098, 0, 0.25]], "relaxed_in": "PBE0", "starting_structure": "a measured one from the Crystallography Open Database"}, "values": {"bulk_modulus_in_GPa": 204, "shear_modulus_in_GPa": 78, "Young's_modulus_in_GPa": 208}, "notes_on_the_results": {"notes": ["Elastic constants in GPa (atoms relaxed under strains of about 1%, x along a and y in the plane of a and b, averaged over magnetic domains): C₁₁ = 342, C₁₂ = 144, C₁₃ = 143, C₃₃ = 292, C₄₄ = 59.8, C₁₄ = 3.0.", "A polycrystal, by Hill's mean: bulk modulus 204 GPa, shear modulus 78.1 GPa, Young's modulus 208 GPa, Poisson's ratio 0.33."]}, "run_times": {"this_calculation": ["PBE0 relaxation in a fixed cell for the elastic constants, 9 runs (20 atoms, 75 k-points, spin-polarised): from 22 min (6 steps) to 2.1 h (7 steps) on 16 vCPUs, summing to 9.3 h."]}}